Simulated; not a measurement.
{"material": "amorphous SiO₂/largely crystalline HfO₂ with an oxide layer of 75% B and 25% Zr", "family": "dipole layers between amorphous silica and largely crystalline hafnia", "design": {"dopant": "B", "codopant": "Zr", "share": 25}, "added_cations_1e14_per_cm2": {"B": 5.44, "Zr": 1.81}, "method": "Learned potentials made this structure. NEP89 quenched the two films, and PET-MAD relaxed them, and then, with every mass set to 25 u, melted the middle of the stack at 5000 K, held it at 3200 K for 4.5 ps, cooled it to 1400 K in 9 ps and then to 100 K, and relaxed it. r²SCAN at 500 eV (PAW, Γ point, dipole correction) then relaxed it for up to 12 steps, towards 0.12 eV/Å. Atoms tagged 0 stayed where the potentials put them, and those tagged 2 moved as one body. The undoped stacks' and crystalline oxides' values were calculated beforehand in the DFT code, with the same PAW files. A threshold shift is the vacuum step of a blank, which is the same stack with a layer of HfO₂, less this stack's.", "check_against_measurements": "This method missed its check: for six elements, differences between mean shifts were 0.32 V off, where 0.25 was allowed and predicting no change gives 0.44. That supports a large change's direction, and not its size. The other quantities are unchecked. No measured shift was compared for B. No measured shift was compared for Zr.", "limits": "There is no silicon channel, gate metal or fixed charge, and the layer was put at the interface by hand. The potentials have no explicit long-range electrostatics. PET-MAD's energies favour large dipoles more than r²SCAN's do, so it probably exaggerates differences between layers. The slab's free faces can set its gap. The melt's height is fixed by an assumed volume for each oxide, which the added thickness mostly repeats.", "note": "This is one small glass. Its step scatters from glass to glass by 0.6 to 1.2 V, depending on the layer, so only the mean of many is a prediction. A state's shares are as the DFT code divides it among the atoms, and another division would give other shares.", "zero_of_the_shifts": "The blank only adds HfO₂ to HfO₂, which should shift nothing, yet its vacuum step lies 0.26 ± 0.05 V from that of the stack with no layer, for an unknown cause. So the zero of these shifts is unsure by about that much, and those from the blank were mostly more negative than the measured ones. This layer's mean shift is negative from the blank and positive from the stack with no layer, so the calculation doesn't show which way it moves a threshold.", "threshold_shift_of_all_cells_V": {"mean": -0.006, "standard_error": 0.083, "cells": 126, "mean_from_the_stack_with_no_layer": 0.252}, "r2SCAN": {"vacuum_step_hafnia_less_silica_eV": -1.173, "slab_gap_eV": 4.059, "highest_filled_state_shares": {"Si": 0.0, "O": 0.96, "Hf": 0.04, "B": 0.0, "Zr": 0.0}, "lowest_empty_state_shares": {"Si": 0.0, "O": 0.35, "Hf": 0.63, "B": 0.0, "Zr": 0.01}, "threshold_shift_V": -1.132, "largest_force_left_eV_per_angstrom": 0.073, "dopants": {"B": {"effective_coordination_number": 2.96, "oxygen_bond_angstrom": 1.371, "share_of_its_oxygens_on_Si": 0.44, "share_of_its_oxygens_on_Hf": 0.39}, "Zr": {"effective_coordination_number": 4.44, "oxygen_bond_angstrom": 2.035, "share_of_its_oxygens_on_Si": 0.4, "share_of_its_oxygens_on_Hf": 0.3}}, "Si_O_Si_bridges": 40, "oxygens_on_one_Si": 16, "O_O_bonds": 0}, "structure_from_the_learned_potentials": {"cell_angstrom": [10.5, 10.5, 29.0], "elements": "Si O Si Si Si O O Si O O Si O O O O O Si O Si O O O O Si O Si Si O O O O Si O O O Si Si Si O O O Si Si Si Si O Si O O O O O O Si O O Si O O O O O O O O O Si O O Si O O Hf Hf O O O O Hf O Hf O O O O O O O Hf O O O O Hf Hf O O O Hf Hf O O Hf Hf O O O Hf O O O O O O O Hf Hf O Hf O O O O O O O O Hf O Hf O Hf Hf O O Hf O Hf O Hf O Hf Hf O O B O O O O O O O O O O O Zr B O B B Zr B B", "tags": "000101000001100001110101011000110100001110110110101011000011010011101011212221211122111211212222122122212211221122212211112211121211211221221111111111111111111111111", "positions_angstrom": [[4.517, 4.554, 6.248], [3.075, 4.313, 6.942], [4.161, 9.939, 6.266], [6.836, 7.871, 11.915], [8.043, 7.101, 6.331], [3.846, 0.244, 17.058], [4.951, 3.144, 5.592], [3.866, 0.668, 8.746], [1.1, 3.578, 8.608], [8.564, 9.489, 8.697], [5.426, 1.963, 6.609], [9.78, 10.467, 10.638], [2.724, 1.522, 13.953], [9.339, 2.092, 8.337], [1.422, 2.11, 6.501], [8.844, 5.83, 5.735], [1.598, 0.598, 7.082], [5.372, 8.483, 11.437], [4.692, 9.934, 11.652], [7.311, 0.741, 10.503], [9.036, 8.365, 6.393], [4.757, 4.997, 11.899], [6.899, 2.22, 7.174], [7.855, 1.794, 15.59], [2.257, 0.732, 8.56], [6.065, 5.183, 10.926], [8.298, 9.997, 10.186], [7.51, 6.721, 7.829], [4.508, 1.939, 7.963], [8.569, 0.456, 6.44], [1.256, 4.257, 17.865], [7.979, 4.784, 15.916], [5.689, 4.797, 7.355], [3.447, 3.999, 13.554], [2.621, 10.382, 6.046], [6.006, 6.187, 8.128], [9.541, 4.578, 6.45], [8.461, 1.982, 6.955], [3.386, 9.77, 12.582], [5.59, 6.024, 9.646], [7.908, 8.681, 11.04], [9.264, 9.726, 7.23], [2.124, 3.017, 13.819], [10.411, 9.244, 14.423], [1.624, 3.633, 7.056], [9.594, 9.969, 13.229], [10.108, 0.489, 12.094], [5.227, 0.574, 5.794], [7.019, 6.261, 11.691], [0.638, 4.596, 6.191], [1.173, 3.247, 12.524], [5.017, 7.252, 7.407], [5.774, 0.223, 12.676], [2.239, 0.136, 13.282], [9.304, 4.631, 8.084], [4.519, 5.859, 5.257], [5.155, 7.275, 5.78], [0.322, 10.137, 7.274], [7.081, 8.041, 13.497], [4.823, 2.62, 12.188], [6.736, 7.377, 5.396], [7.278, 3.312, 15.915], [4.384, 8.617, 5.359], [4.37, 9.854, 7.905], [9.888, 3.679, 10.538], [9.372, 1.956, 12.341], [10.135, 3.411, 12.097], [8.979, 3.137, 5.934], [1.202, 0.587, 12.134], [10.008, 3.449, 8.969], [4.331, 0.328, 10.316], [9.396, 6.034, 18.97], [3.665, 2.931, 22.222], [2.144, 4.662, 19.676], [8.908, 1.52, 21.737], [3.667, 1.559, 23.697], [1.917, 4.049, 21.92], [3.799, 7.962, 20.091], [0.166, 2.934, 22.218], [7.404, 2.757, 20.118], [4.547, 1.339, 19.684], [9.612, 9.638, 15.764], [5.413, 1.52, 21.736], [3.662, 6.818, 23.668], [1.625, 1.255, 17.066], [7.117, 8.006, 20.061], [8.835, 10.063, 18.901], [1.92, 9.305, 21.908], [5.463, 6.937, 19.492], [3.131, 0.042, 19.693], [7.165, 4.379, 23.741], [7.883, 5.558, 14.436], [3.662, 4.376, 23.743], [0.168, 8.189, 22.189], [5.413, 5.527, 23.306], [8.914, 4.046, 21.926], [0.259, 8.468, 20.113], [3.671, 9.615, 23.727], [8.918, 0.264, 23.314], [2.138, 8.815, 19.411], [5.413, 4.047, 21.93], [0.167, 4.379, 23.735], [7.168, 8.185, 22.193], [0.344, 6.115, 17.49], [0.164, 6.819, 23.66], [5.411, 6.774, 21.714], [1.452, 9.765, 14.4], [8.974, 8.121, 19.365], [5.422, 9.303, 21.911], [1.917, 6.778, 21.71], [6.75, 5.27, 19.181], [4.115, 5.36, 19.039], [7.162, 1.561, 23.698], [0.169, 9.616, 23.727], [0.167, 1.56, 23.688], [7.839, 1.21, 18.806], [3.669, 8.186, 22.19], [7.162, 6.819, 23.669], [5.404, 4.366, 17.837], [1.934, 9.428, 17.556], [7.298, 3.701, 13.1], [7.101, 1.195, 14.23], [8.909, 6.775, 21.711], [7.172, 9.616, 23.732], [7.298, 0.874, 16.817], [0.231, 3.858, 20.195], [1.69, 6.593, 18.854], [1.917, 5.527, 23.299], [5.686, 9.861, 15.004], [7.162, 2.932, 22.223], [9.201, 2.721, 18.224], [6.514, 7.317, 15.222], [8.915, 5.526, 23.301], [9.644, 7.894, 17.358], [6.076, 0.102, 18.994], [5.42, 0.264, 23.315], [1.921, 1.522, 21.735], [8.813, 4.211, 19.644], [8.917, 9.304, 21.909], [1.92, 0.265, 23.312], [1.464, 6.585, 15.815], [0.372, 2.728, 16.736], [5.63, 9.88, 17.118], [5.352, 7.999, 17.67], [4.664, 6.934, 14.814], [4.379, 3.843, 12.49], [7.582, 8.594, 16.454], [1.463, 3.552, 15.169], [1.79, 6.244, 13.558], [9.472, 4.623, 12.94], [9.508, 4.78, 16.418], [6.72, 3.756, 10.559], [6.83, 5.703, 16.6], [5.413, 2.488, 18.246], [4.093, 4.561, 16.363], [9.446, 1.949, 15.497], [10.427, 7.633, 14.28], [3.232, 5.64, 15.002], [8.94, 8.744, 16.53], [3.422, 3.028, 20.08], [6.152, 0.169, 14.042], [8.177, 4.657, 13.372], [6.769, 2.197, 11.83], [2.462, 0.155, 17.212], [1.024, 6.815, 14.465]]}, "structure_after_r2SCAN": {"cell_angstrom": [10.5, 10.5, 29.0], "elements": "Si O Si Si Si O O Si O O Si O O O O O Si O Si O O O O Si O Si Si O O O O Si O O O Si Si Si O O O Si Si Si Si O Si O O O O O O Si O O Si O O O O O O O O O Si O O Si O O Hf Hf O O O O Hf O Hf O O O O O O O Hf O O O O Hf Hf O O O Hf Hf O O Hf Hf O O O Hf O O O O O O O Hf Hf O Hf O O O O O O O O Hf O Hf O Hf Hf O O Hf O Hf O Hf O Hf Hf O O B O O O O O O O O O O O Zr B O B B Zr B B", "tags": "000101000001100001110101011000110100001110110110101011000011010011101011212221211122111211212222122122212211221122212211112211121211211221221111111111111111111111111", "positions_angstrom": [[4.517, 4.554, 6.248], [3.075, 4.313, 6.942], [4.161, 9.939, 6.266], [6.878, 8.07, 12.014], [8.043, 7.101, 6.331], [3.69, 0.69, 17.045], [4.951, 3.144, 5.592], [3.866, 0.668, 8.746], [1.1, 3.578, 8.608], [8.564, 9.489, 8.697], [5.426, 1.963, 6.609], [9.84, 10.609, 10.556], [2.695, 1.686, 14.012], [9.339, 2.092, 8.337], [1.422, 2.11, 6.501], [8.844, 5.83, 5.735], [1.598, 0.598, 7.082], [5.424, 8.665, 11.488], [4.729, 10.102, 11.708], [7.361, 0.868, 10.495], [9.036, 8.365, 6.393], [4.841, 5.187, 12.014], [6.899, 2.22, 7.174], [7.676, 2.272, 15.669], [2.257, 0.732, 8.56], [6.112, 5.378, 10.986], [8.341, 10.108, 10.176], [7.51, 6.721, 7.829], [4.508, 1.939, 7.963], [8.569, 0.456, 6.44], [1.124, 4.683, 17.881], [7.876, 5.241, 15.845], [5.689, 4.797, 7.355], [3.454, 4.183, 13.587], [2.621, 10.382, 6.046], [6.006, 6.187, 8.128], [9.541, 4.578, 6.45], [8.461, 1.982, 6.955], [3.46, 9.95, 12.691], [5.586, 6.102, 9.655], [7.974, 8.865, 11.148], [9.264, 9.726, 7.23], [2.134, 3.193, 13.836], [10.344, 9.465, 14.416], [1.624, 3.633, 7.056], [9.601, 10.114, 13.145], [10.184, 0.599, 12.022], [5.227, 0.574, 5.794], [7.055, 6.481, 11.706], [0.638, 4.596, 6.191], [1.301, 3.347, 12.45], [5.017, 7.252, 7.407], [5.817, 0.422, 12.719], [2.253, 0.288, 13.323], [9.304, 4.631, 8.084], [4.519, 5.859, 5.257], [5.155, 7.275, 5.78], [0.322, 10.137, 7.274], [7.001, 8.253, 13.622], [4.895, 2.803, 12.265], [6.736, 7.377, 5.396], [7.086, 3.792, 16.005], [4.384, 8.617, 5.359], [4.37, 9.854, 7.905], [9.897, 3.716, 10.518], [9.491, 2.058, 12.347], [10.251, 3.497, 12.06], [8.979, 3.137, 5.934], [1.279, 0.666, 12.096], [10.008, 3.449, 8.969], [4.338, 0.414, 10.33], [9.288, 6.486, 19.017], [3.502, 3.454, 22.242], [1.988, 5.137, 19.688], [8.745, 2.043, 21.756], [3.504, 2.082, 23.716], [1.755, 4.572, 21.94], [3.656, 8.466, 20.085], [0.003, 3.458, 22.237], [7.229, 3.281, 20.116], [4.367, 1.855, 19.727], [9.53, 9.994, 15.698], [5.25, 2.044, 21.756], [3.5, 7.342, 23.687], [1.454, 1.667, 17.097], [6.941, 8.485, 20.066], [8.706, 10.486, 18.944], [1.757, 9.829, 21.928], [5.3, 7.404, 19.495], [2.96, 0.545, 19.679], [7.002, 4.903, 23.76], [8.086, 5.683, 14.316], [3.499, 4.9, 23.762], [0.005, 8.712, 22.208], [5.25, 6.05, 23.326], [8.751, 4.569, 21.945], [0.093, 8.936, 20.136], [3.508, 10.138, 23.746], [8.755, 0.788, 23.334], [1.97, 9.291, 19.444], [5.25, 4.57, 21.95], [0.004, 4.902, 23.755], [7.005, 8.709, 22.212], [0.224, 6.568, 17.488], [0.002, 7.342, 23.68], [5.248, 7.297, 21.734], [1.411, 9.922, 14.405], [8.818, 8.523, 19.39], [5.26, 9.827, 21.931], [1.754, 7.302, 21.73], [6.607, 5.8, 19.035], [3.981, 5.827, 19.001], [7.0, 2.084, 23.717], [0.006, 10.14, 23.746], [0.004, 2.083, 23.707], [7.77, 1.65, 18.914], [3.506, 8.71, 22.21], [7.0, 7.342, 23.688], [5.263, 4.822, 17.78], [1.798, 9.85, 17.575], [7.497, 3.781, 13.086], [6.951, 1.56, 14.341], [8.746, 7.299, 21.731], [7.009, 10.139, 23.751], [7.154, 1.377, 16.928], [0.084, 4.309, 20.215], [1.544, 7.045, 18.869], [1.754, 6.05, 23.319], [5.597, 10.191, 15.074], [7.0, 3.456, 22.243], [9.114, 3.108, 18.286], [6.178, 7.993, 15.386], [8.752, 6.05, 23.321], [9.574, 8.348, 17.39], [5.93, 0.64, 19.084], [5.257, 0.788, 23.335], [1.758, 2.046, 21.754], [8.7, 4.658, 19.622], [8.755, 9.827, 21.929], [1.758, 0.788, 23.332], [1.365, 6.817, 15.776], [0.247, 3.16, 16.746], [5.492, 10.431, 17.234], [5.219, 8.494, 17.598], [4.43, 7.422, 14.757], [4.434, 4.017, 12.565], [7.497, 9.124, 16.607], [1.372, 3.78, 15.112], [1.621, 6.498, 13.502], [9.654, 4.735, 12.877], [9.336, 5.208, 16.557], [6.762, 3.948, 10.604], [6.72, 6.258, 16.368], [5.11, 2.974, 18.225], [3.957, 5.03, 16.319], [9.262, 2.428, 15.545], [10.274, 7.855, 14.34], [3.151, 5.992, 14.855], [8.851, 9.199, 16.57], [3.257, 3.542, 20.124], [6.086, 0.496, 14.099], [8.382, 4.746, 13.367], [6.841, 2.372, 11.824], [2.308, 0.58, 17.23], [0.876, 7.04, 14.451]]}, "run_times": ["melt and quench of 2 cells with the learned potential PET-MAD, 64 runs (165 atoms): 2,003 to 8,393 s each on 4 vCPUs (AMD EPYC, Intel Xeon).", "r²SCAN relaxation, 128 runs (165 atoms): 113 to 844 s each on 16 vCPUs (AMD EPYC, Intel Xeon).", "HSE06 single point, 4 runs (165 atoms): 447 to 680 s each on 16 vCPUs (AMD EPYC, Intel Xeon)."]}